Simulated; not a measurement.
{"formula": "Cs6GaAs3", "space_group": "P2_1/m", "property": "Bader charges", "method": {"name": "r²SCAN+rVV10, with Bader's analysis of the density", "program": "our DFT code", "known_error": "In our tests on over 100 crystals, our DFT code's and VASP's mean charges of an element differed by 0.01 e in the median, and by about 0.3 e at most, in perchlorates, where our DFT code's match a calculation with all the electrons."}, "notes": ["Sites are numbered by element in the order of the structure's list, and are given only where an element's atoms differ by 0.05 e or more.", "A Bader charge is not an oxidation state: in a salt it's usually smaller, and in an alloy it also counts how the atoms share the space.", "Our own script averages the atoms' charges, and gives any maximum of the density on a bond between two like atoms of a non-metal or metalloid to those atoms.", "The remaining notes are on the crystal's structure and ground state.", "The gap in r²SCAN+rVV10 is typically 20 to 30% too narrow, by our tests."], "values": {"mean_charges_e": {"Cs": 0.66, "Ga": 0.42, "As": -1.47}, "charges_of_unlike_sites_e": {"As1": -1.44, "As2": -1.5, "As3": -1.46}, "mean_basin_volumes_Å3": {"Cs": 36.8, "Ga": 21.3, "As": 43.8}}, "structure": {"cell": {"a": 10.245, "b": 6.219, "c": 11.958, "beta": 101.34}, "sites": [["Cs", "2e", 0.0422, 0.25, 0.0785], ["Cs", "2e", 0.0557, 0.25, 0.4484], ["Cs", "2e", 0.3689, 0.25, 0.982], ["Cs", "2e", 0.3822, 0.25, 0.3224], ["Cs", "2e", 0.4035, 0.25, 0.6349], ["Cs", "2e", 0.7466, 0.25, 0.2196], ["Ga", "2e", 0.8267, 0.25, 0.7219], ["As", "2e", 0.068, 0.25, 0.7677], ["As", "2e", 0.6945, 0.25, 0.8746], ["As", "2e", 0.7145, 0.25, 0.5225]], "relaxed_in": "r²SCAN+rVV10", "starting_structure": "a calculated one from the Open Quantum Materials Database"}, "ground_state": {"method": "r²SCAN+rVV10", "program": "our DFT code", "energy_above_hull_meV_per_atom": 0, "magnetic_order": "none"}, "run_times": {"this_property": ["Our DFT code, r²SCAN+rVV10 single point with Bader charges (20 atoms, 60 k-points): 15 s on 16 vCPUs (AMD EPYC)."]}}